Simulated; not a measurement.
{"formula": "AgTi4S8", "space_group": "R-3m", "property": "relaxed structure and formation energy", "method": {"name": "r²SCAN", "program": "dft", "known_error": "On compounds other than oxides and halides in our tests, it missed measured formation enthalpies by 0.06 eV per atom and volumes by 1.6% on average. Its competing phases and elements may have used any of our builds. Put on one zero, their energies agreed within 0.13 meV per atom in nine of ten, but about one magnetic run in fifty ended in another state."}, "notes": ["A learned potential took the relaxation's first steps, and DFT finished it. No distortion of lower symmetry was looked for, except any that an order of spins or orbitals brings, so the crystal may be unstable against one.", "The hull is built from a list of measured and predicted phases of these elements, in the same method. Most of those were relaxed by a learned potential and then loosely by DFT, which in a few left the potential's cell as it was.", "In our tests the cohesive energies of 22 transition metals missed by 0.4 eV per atom on average, and a compound carries its elements' errors in proportion.", "The states at the Fermi level are averaged over about 0.1 eV.", "A label such as Ti1 counts that element's sites, in the structure's order.", "The formation energy is relative to fcc Ag, ω-Ti (lower in r²SCAN than its usual form) and orthorhombic S₈."], "values": {"formation_energy_eV_per_atom": -1.363, "energy_above_hull_meV_per_atom": 24, "cohesive_energy_eV_per_atom": 4.84, "band_gap_eV": 0.0, "states_at_fermi_level_per_eV_per_atom": 0.48, "unenhanced_sommerfeld_coefficient_mJ_per_K2_per_mol_of_atoms": 1.12, "density_g_per_cm3": 3.45, "volume_Å3_per_atom": 20.61, "magnetic_order": "none", "dimensions_of_bonding": 3, "is_polar": false, "nearest_neighbours_Å": {"Ti–S": 2.43, "Ag–S": 2.72}, "neighbours": {"Ag": "6 S at 2.72 Å [AgS₆ octahedron, angles 78 to 102°]", "Ti1": "6 S at 2.43 Å [TiS₆ octahedron]", "Ti2": "6 S (2 at 2.43 and 4 at 2.44 Å) [TiS₆ octahedron]", "S1": "3 Ti at 2.43 Å", "S2": "3 Ti (1 at 2.43 and 2 at 2.44 Å) and 1 Ag at 2.72 Å"}, "shortest_distances_of_other_pairs_Å": {"Ti–Ti": 3.43, "Ag–Ti": 3.84}, "lowest_mixture_of_other_formulas": [{"formula": "AgTi6S12", "space_group": "C2/m", "share_of_atoms": 0.974, "formation_energy_eV_per_atom": -1.423, "structure_is_from": "the Materials Project"}, {"formula": "Ag", "share_of_atoms": 0.026}], "energy_above_that_mixture_meV_per_atom": 24}, "structure": {"cell": {"a": 6.859, "c": 19.723}, "sites": [["Ag", "3a", 0, 0, 0], ["Ti", "3b", 0, 0, 0.5], ["Ti", "9d", 0.5, 0, 0.5], ["S", "6c", 0, 0, 0.2382], ["S", "18h", 0.1663, 0.8337, 0.572]], "relaxed_in": "r²SCAN", "before_relaxation": {"source": "a calculated one from the Alexandria database", "space_group": "R-3m", "cell": {"a": 6.832, "c": 20.192}, "sites": [["Ag", "3a", 0, 0, 0], ["Ti", "3b", 0, 0, 0.5], ["Ti", "9d", 0.5, 0, 0.5], ["S", "6c", 0, 0, 0.2372], ["S", "18h", 0.1666, 0.8334, 0.5713]]}}, "notes_on_the_results": {"notes": ["Through its 6 S, Ag shares edges with 6 Ti, and corners with 6 Ti. Through its 6 S, Ti1 shares edges with 6 Ti, and corners with 6 Ag. Through its 6 S, Ti2 shares edges with 2 Ag and 6 Ti.", "Another structure of this formula, one built by analogy with a form of LiTi₄S₈, in space group C2/m, lies 24 meV per atom below the crystal. That structure has a formation energy of −1.387 eV per atom and 20.0 Å³ per atom, and is listed with 13 atoms in its primitive cell. On its own mesh of k-points, that structure's gap is zero in r²SCAN.", "The relaxed crystal is itself among the listed phases, one from Alexandria.", "No lower state came from starting with parallel spins."]}, "run_times": {"relaxation_and_ground_state": ["The learned potential PET-MAD, first guess at the structure, which DFT may not use (13 atoms): 21 s on 4 vCPUs (Intel Xeon).", "r²SCAN single point, 5 runs (13 atoms): from 7 s (5×5×5 k-mesh, light settings) to 19 s (7×7×7 k-mesh) on 4 vCPUs (AMD EPYC), summing to 65 s.", "r²SCAN relaxation (13 atoms, 196 k-points, 5 steps): 11 s on 16 vCPUs (AMD EPYC).", "r²SCAN single point with band energies (13 atoms, 196 k-points, bands at 94 k-points): 9 s on 16 vCPUs (AMD EPYC).", "Together these used 11 vCPU-minutes."]}}